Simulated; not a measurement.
{"formula": "FeSi", "space_group": "P2_13", "property": "dilute substitutional solute", "of": {"solute": "Ga"}, "method": {"name": "r²SCAN supercell, relaxed in a fixed cell and corrected for its strain", "program": "dft", "known_error": "In pure non-magnetic metals, plain r²SCAN missed 22 measured heats of solution by 0.13 eV on average and up to 0.5, 32 changes of volume by 0.6 Å³ and up to 3.8, with transition metals' the worst, and 18 bindings with a vacancy by 0.07 eV and up to 0.2, and all three heats at saturation were 0.3 to 0.7 eV too high; no compound was checked; no magnet was checked in this functional."}, "notes": ["One atom of Ga took the place of one of Si or Fe in an antiferromagnetic supercell of 80 atoms that repeats every 9.8 Å, and the atoms were relaxed in the fixed cell. Each of four unlike sites was calculated.", "The remaining notes are on the crystal's structure and ground state.", "r²SCAN can give a metal moments that are too large, or that the real one lacks, and can choose the wrong order."], "caution": "The crystal's structure or ground state is in some doubt; see the notes after the results.", "structure": {"cell": {"a": 4.445}, "sites": [["Fe", "4a", 0.1109, 0.1109, 0.1109], ["Si", "4a", 0.4052, 0.4052, 0.4052]], "relaxed_in": "r²SCAN", "starting_structure": "a calculated one from the Materials Project"}, "values": {"replaces": "Si", "heat_of_solution_from_its_element_eV": 0.5, "chemical_potential_of_the_replaced_atom_for_that_heat_from_its_element_eV": -0.4, "heat_of_solution_at_saturation_eV": 0.58, "change_of_volume_Å3_per_solute_atom": 4.2}, "ground_state": {"method": "r²SCAN", "program": "dft", "energy_above_hull_meV_per_atom": 0, "magnetic_order": "antiferromagnetic", "kind_of_order_is_decided_in_this_method": false}, "notes_on_the_results": {"notes": ["Its heat of solution on Si is 0.50 eV, counted from α-Ga (space group Cmce). That is for the growth of the host that favours the solute most, with a chemical potential, counted from the element at 0 K, of −0.40 eV for Si, in equilibrium with solid Fe₃Si from our own calculations. The heat would be 0.50 eV on Si, 1.41 eV on Fe and 1.56 eV on Fe, in the growth that favours each. So those differences needn't be site preferences. The Ga prefers the site of Si to that of Fe by 1.01 eV where the host is grown poorest in Si, and the site of Si to that of Fe by 0.81 eV where it is poorest in Fe. At saturation the heat on Si is 0.58 eV, with chemical potentials, counted from the elements at 0 K, of −0.08 eV for Ga and −0.40 eV for Si, in equilibrium with solid FeGa₃ from the Materials Project and solid Fe₃Si from our own calculations. That heat depends on how stable solid Fe₃Si really is, for which only a predicted structure was used. The higher the heat at saturation, the less dissolves.", "With the Ga on Si, relaxing moves the nearest atoms: 7 Fe by 0.05 Å outwards on average; 1 Si by under 0.01 Å. The Ga ends 0.02 Å off the site, and as nearest neighbours has 7 Fe at 2.32 to 2.52 Å and 4 Si at 2.66 to 2.78 Å. By the cell's stress and the host's bulk modulus, each atom of Ga would swell the crystal by 4.2 Å³, or 38% of a mean atom's volume. The Ga itself has next to no moment. The cell has a net moment of 0.68 μB.", "On Si the Ga would change the volume by +4.3 Å³, and has 7 Fe at 2.34 to 2.52 Å and 5 Si at 2.66 to 2.78 Å. On Fe it would change the volume by +3.2 Å³, and has 7 Si at 2.48 to 2.55 Å and 6 Fe at 2.56 to 2.88 Å. On Fe it would change the volume by +2.5 Å³, and has 7 Si at 2.48 to 2.55 Å and 6 Fe at 2.54 to 2.83 Å.", "No site between the atoms was calculated. Each cell was relaxed again after the Ga had been pushed 0.3 Å off its place, so that no symmetry could hold it. That gained no more than 0.02 eV. A lower form may still have been missed. Zero-point motion and the entropy of vibrations are left out.", "The remaining notes are on the crystal's structure and ground state.", "The magnetic order is undecided, since the lowest states are too close to rank with confidence.", "In its magnetic order, a distortion strains the crystal by up to 1.5% and shifts atoms by up to 0.05 Å, which is averaged out in the structure that is given."]}, "run_times": {"this_property": ["Choice of a supercell: 2 s on 16 vCPUs (Intel Xeon).", "r²SCAN single point (16 atoms, 900 k-points, spin-polarised): 93 s on 16 vCPUs (AMD EPYC).", "r²SCAN single point, 6 runs (spin-polarised): from 78 s (16 atoms, 900 k-points) to 19 min (80 atoms, 180 k-points) on 16 vCPUs (AMD EPYC), summing to 63 min.", "r²SCAN relaxation in a fixed cell, 12 runs (80 atoms, 3×3×3 k-mesh, spin-polarised): from 3.0 min (4 steps) to 6.6 min (7 steps) on 16 vCPUs (AMD EPYC), summing to 55 min.", "Together these used 32 vCPU-hours.", "Its runs, timed or not, include those on the perfect crystal, but not any shared ones behind its elements' energies and its competing phases."]}}